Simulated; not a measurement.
{"series": "Responses to fields and strains: GaN with n Sc on cation sites, in a cell of 48 formula units, as a film at +1% strain", "what_changes": "the number n", "about": "These values are gathered from the members' own records, and the series may have further members that aren't given here. A pair of members is compared in the methods that have both. The methods disagree on it if two put it in opposite orders, each by more than any stated margin, and it's otherwise too close to tell if one is within that margin. Signs are counted likewise. A percentage is null where the mean size is within the margin. Agreement between methods doesn't show that they're right.", "quantities": [{"quantity": "the wurtzite phase's static permittivity along c", "methods_and_checks": ["DFT, for one domain at 0 K, from structures that the learned potential PET-MAD proposed. Each functional has its own relaxations. Against measurements, the static permittivity of stress-free cells in r²SCAN+rVV10 had errors of +0 to +1% (2 values) in GaN."], "members": [{"member": "n = 0 (Ga48N48)", "r²SCAN+rVV10": 10.66, "r²SCAN": 10.74, "PBEsol": 11.33, "LDA": 10.83}, {"member": "n = 4 (Ga44Sc4N48)", "r²SCAN+rVV10": 11.33, "r²SCAN": 11.41, "PBEsol": 12.01, "LDA": 11.55}, {"member": "n = 8 (Ga40Sc8N48)", "r²SCAN+rVV10": 12.07, "r²SCAN": 12.14, "PBEsol": 12.78, "LDA": 12.35}, {"member": "n = 12 (Ga36Sc12N48)", "r²SCAN+rVV10": 13.06, "r²SCAN": 13.1, "PBEsol": 13.81, "LDA": 13.43}, {"member": "n = 16 (Ga32Sc16N48)", "r²SCAN+rVV10": 13.91, "r²SCAN": 13.9, "PBEsol": 14.7, "LDA": 14.36}, {"member": "n = 20 (Ga28Sc20N48)", "r²SCAN+rVV10": 14.74, "r²SCAN": 14.67, "PBEsol": 15.59, "LDA": 15.33}, {"member": "n = 24 (Ga24Sc24N48)", "r²SCAN+rVV10": 17.17, "r²SCAN": 16.75, "PBEsol": 18.21, "LDA": 18.52}], "agreement": {"margin": 0.05, "all methods": {"on_each_member's_sign": {"agree": 7, "disagree": 0}, "on_each_pair's_order": {"agree": 21, "disagree": 0}}, "r²SCAN against r²SCAN+rVV10": {"on_each_member's_sign": {"agree": 7, "disagree": 0}, "on_each_pair's_order": {"agree": 21, "disagree": 0}, "mean_difference": -0.0329, "mean_absolute_difference_as_percent_of_the_mean_size": 0.8, "mean_absolute_difference_in_changes_between_members_as_percent_of_their_mean_size": 6.7}, "PBEsol against r²SCAN+rVV10": {"on_each_member's_sign": {"agree": 7, "disagree": 0}, "on_each_pair's_order": {"agree": 21, "disagree": 0}, "mean_difference": 0.784, "mean_absolute_difference_as_percent_of_the_mean_size": 5.9, "mean_absolute_difference_in_changes_between_members_as_percent_of_their_mean_size": 5.4}, "LDA against r²SCAN+rVV10": {"on_each_member's_sign": {"agree": 7, "disagree": 0}, "on_each_pair's_order": {"agree": 21, "disagree": 0}, "mean_difference": 0.49, "mean_absolute_difference_as_percent_of_the_mean_size": 3.7, "mean_absolute_difference_in_changes_between_members_as_percent_of_their_mean_size": 15.8}}}, {"quantity": "the wurtzite phase's e33, in C/m²", "methods_and_checks": ["DFT, for one domain at 0 K, from structures that the learned potential PET-MAD proposed. Each functional has its own relaxations. This quantity wasn't checked against measurements in GaN."], "members": [{"member": "n = 0 (Ga48N48)", "r²SCAN+rVV10": 0.9, "r²SCAN": 0.84, "PBEsol": 0.86, "LDA": 0.92}, {"member": "n = 4 (Ga44Sc4N48)", "r²SCAN+rVV10": 1.16, "r²SCAN": 1.09, "PBEsol": 1.12, "LDA": 1.19}, {"member": "n = 8 (Ga40Sc8N48)", "r²SCAN+rVV10": 1.44, "r²SCAN": 1.36, "PBEsol": 1.4, "LDA": 1.49}, {"member": "n = 12 (Ga36Sc12N48)", "r²SCAN+rVV10": 1.8, "r²SCAN": 1.71, "PBEsol": 1.77, "LDA": 1.89}, {"member": "n = 16 (Ga32Sc16N48)", "r²SCAN+rVV10": 2.11, "r²SCAN": 1.98, "PBEsol": 2.08, "LDA": 2.22}, {"member": "n = 20 (Ga28Sc20N48)", "r²SCAN+rVV10": 2.43, "r²SCAN": 2.28, "PBEsol": 2.41, "LDA": 2.6}, {"member": "n = 24 (Ga24Sc24N48)", "r²SCAN+rVV10": 3.26, "r²SCAN": 3.03, "PBEsol": 3.3, "LDA": 3.62}], "agreement": {"margin": 0.015, "all methods": {"on_each_member's_sign": {"agree": 7, "disagree": 0}, "on_each_pair's_order": {"agree": 21, "disagree": 0}}, "r²SCAN against r²SCAN+rVV10": {"on_each_member's_sign": {"agree": 7, "disagree": 0}, "on_each_pair's_order": {"agree": 21, "disagree": 0}, "mean_difference": -0.116, "mean_absolute_difference_as_percent_of_the_mean_size": 6.2, "mean_absolute_difference_in_changes_between_members_as_percent_of_their_mean_size": 7.0}, "PBEsol against r²SCAN+rVV10": {"on_each_member's_sign": {"agree": 7, "disagree": 0}, "on_each_pair's_order": {"agree": 21, "disagree": 0}, "mean_difference": -0.0229, "mean_absolute_difference_as_percent_of_the_mean_size": 1.8, "mean_absolute_difference_in_changes_between_members_as_percent_of_their_mean_size": 2.8}, "LDA against r²SCAN+rVV10": {"on_each_member's_sign": {"agree": 7, "disagree": 0}, "on_each_pair's_order": {"agree": 21, "disagree": 0}, "mean_difference": 0.119, "mean_absolute_difference_as_percent_of_the_mean_size": 6.3, "mean_absolute_difference_in_changes_between_members_as_percent_of_their_mean_size": 13.2}}}, {"quantity": "the wurtzite phase's d33 with its plane clamped, in pm/V", "methods_and_checks": ["DFT, for one domain at 0 K, from structures that the learned potential PET-MAD proposed. Each functional has its own relaxations. This quantity wasn't checked against measurements in GaN."], "members": [{"member": "n = 0 (Ga48N48)", "r²SCAN+rVV10": 2.36, "r²SCAN": 2.22, "PBEsol": 2.37, "LDA": 2.37}, {"member": "n = 4 (Ga44Sc4N48)", "r²SCAN+rVV10": 3.51, "r²SCAN": 3.32, "PBEsol": 3.56, "LDA": 3.57}, {"member": "n = 8 (Ga40Sc8N48)", "r²SCAN+rVV10": 4.99, "r²SCAN": 4.72, "PBEsol": 5.1, "LDA": 5.14}, {"member": "n = 12 (Ga36Sc12N48)", "r²SCAN+rVV10": 7.29, "r²SCAN": 6.86, "PBEsol": 7.55, "LDA": 7.66}, {"member": "n = 16 (Ga32Sc16N48)", "r²SCAN+rVV10": 10.03, "r²SCAN": 9.33, "PBEsol": 10.45, "LDA": 10.75}, {"member": "n = 20 (Ga28Sc20N48)", "r²SCAN+rVV10": 13.92, "r²SCAN": 12.7, "PBEsol": 14.63, "LDA": 15.45}, {"member": "n = 24 (Ga24Sc24N48)", "r²SCAN+rVV10": 24.57, "r²SCAN": 22.25, "PBEsol": 27.12, "LDA": 28.69}], "agreement": {"margin": 0.05, "all methods": {"on_each_member's_sign": {"agree": 7, "disagree": 0}, "on_each_pair's_order": {"agree": 21, "disagree": 0}}, "r²SCAN against r²SCAN+rVV10": {"on_each_member's_sign": {"agree": 7, "disagree": 0}, "on_each_pair's_order": {"agree": 21, "disagree": 0}, "mean_difference": -0.753, "mean_absolute_difference_as_percent_of_the_mean_size": 7.9, "mean_absolute_difference_in_changes_between_members_as_percent_of_their_mean_size": 9.8}, "PBEsol against r²SCAN+rVV10": {"on_each_member's_sign": {"agree": 7, "disagree": 0}, "on_each_pair's_order": {"agree": 21, "disagree": 0}, "mean_difference": 0.587, "mean_absolute_difference_as_percent_of_the_mean_size": 6.2, "mean_absolute_difference_in_changes_between_members_as_percent_of_their_mean_size": 10.0}, "LDA against r²SCAN+rVV10": {"on_each_member's_sign": {"agree": 7, "disagree": 0}, "on_each_pair's_order": {"agree": 21, "disagree": 0}, "mean_difference": 0.994, "mean_absolute_difference_as_percent_of_the_mean_size": 10.4, "mean_absolute_difference_in_changes_between_members_as_percent_of_their_mean_size": 17.1}}}, {"quantity": "the wurtzite phase's thickness coupling kt², in %", "methods_and_checks": ["DFT, for one domain at 0 K, from structures that the learned potential PET-MAD proposed. Each functional has its own relaxations. This quantity wasn't checked against measurements in GaN."], "members": [{"member": "n = 0 (Ga48N48)", "r²SCAN+rVV10": 2.2, "r²SCAN": 1.9, "PBEsol": 2.0, "LDA": 2.2}, {"member": "n = 4 (Ga44Sc4N48)", "r²SCAN+rVV10": 3.9, "r²SCAN": 3.5, "PBEsol": 3.6, "LDA": 4.0}, {"member": "n = 8 (Ga40Sc8N48)", "r²SCAN+rVV10": 6.3, "r²SCAN": 5.6, "PBEsol": 5.9, "LDA": 6.5}, {"member": "n = 12 (Ga36Sc12N48)", "r²SCAN+rVV10": 10.2, "r²SCAN": 9.2, "PBEsol": 9.9, "LDA": 10.8}, {"member": "n = 16 (Ga32Sc16N48)", "r²SCAN+rVV10": 14.6, "r²SCAN": 13.1, "PBEsol": 14.3, "LDA": 15.8}, {"member": "n = 20 (Ga28Sc20N48)", "r²SCAN+rVV10": 20.6, "r²SCAN": 18.2, "PBEsol": 20.4, "LDA": 22.8}, {"member": "n = 24 (Ga24Sc24N48)", "r²SCAN+rVV10": 34.5, "r²SCAN": 31.3, "PBEsol": 35.7, "LDA": 38.8}], "agreement": {"margin": 0.15, "all methods": {"on_each_member's_sign": {"agree": 7, "disagree": 0}, "on_each_pair's_order": {"agree": 21, "disagree": 0}}, "r²SCAN against r²SCAN+rVV10": {"on_each_member's_sign": {"agree": 7, "disagree": 0}, "on_each_pair's_order": {"agree": 21, "disagree": 0}, "mean_difference": -1.36, "mean_absolute_difference_as_percent_of_the_mean_size": 10.3, "mean_absolute_difference_in_changes_between_members_as_percent_of_their_mean_size": 9.7}, "PBEsol against r²SCAN+rVV10": {"on_each_member's_sign": {"agree": 7, "disagree": 0}, "on_each_pair's_order": {"agree": 21, "disagree": 0}, "mean_difference": -0.0714, "mean_absolute_difference_as_percent_of_the_mean_size": 3.1, "mean_absolute_difference_in_changes_between_members_as_percent_of_their_mean_size": 3.7}, "LDA against r²SCAN+rVV10": {"on_each_member's_sign": {"agree": 7, "disagree": 0}, "on_each_pair's_order": {"agree": 21, "disagree": 0}, "mean_difference": 1.23, "mean_absolute_difference_as_percent_of_the_mean_size": 9.3, "mean_absolute_difference_in_changes_between_members_as_percent_of_their_mean_size": 13.1}}}, {"quantity": "the wurtzite phase's C33, in GPa", "methods_and_checks": ["DFT, for one domain at 0 K, from structures that the learned potential PET-MAD proposed. Each functional has its own relaxations. Against measurements, the stiffness of stress-free cells in r²SCAN+rVV10 had errors of −2 to +5% (5 values) in GaN."], "members": [{"member": "n = 0 (Ga48N48)", "r²SCAN+rVV10": 383.0, "r²SCAN": 379.0, "PBEsol": 362.0, "LDA": 387.0}, {"member": "n = 4 (Ga44Sc4N48)", "r²SCAN+rVV10": 332.0, "r²SCAN": 330.0, "PBEsol": 314.0, "LDA": 335.0}, {"member": "n = 8 (Ga40Sc8N48)", "r²SCAN+rVV10": 288.0, "r²SCAN": 288.0, "PBEsol": 274.0, "LDA": 289.0}, {"member": "n = 12 (Ga36Sc12N48)", "r²SCAN+rVV10": 248.0, "r²SCAN": 248.0, "PBEsol": 234.0, "LDA": 246.0}, {"member": "n = 16 (Ga32Sc16N48)", "r²SCAN+rVV10": 210.0, "r²SCAN": 213.0, "PBEsol": 199.0, "LDA": 207.0}, {"member": "n = 20 (Ga28Sc20N48)", "r²SCAN+rVV10": 175.0, "r²SCAN": 179.0, "PBEsol": 165.0, "LDA": 168.0}, {"member": "n = 24 (Ga24Sc24N48)", "r²SCAN+rVV10": 133.0, "r²SCAN": 136.0, "PBEsol": 122.0, "LDA": 126.0}], "agreement": {"margin": 1.5, "all methods": {"on_each_member's_sign": {"agree": 7, "disagree": 0}, "on_each_pair's_order": {"agree": 21, "disagree": 0}}, "r²SCAN against r²SCAN+rVV10": {"on_each_member's_sign": {"agree": 7, "disagree": 0}, "on_each_pair's_order": {"agree": 21, "disagree": 0}, "mean_difference": 0.571, "mean_absolute_difference_as_percent_of_the_mean_size": 0.9, "mean_absolute_difference_in_changes_between_members_as_percent_of_their_mean_size": 3.2}, "PBEsol against r²SCAN+rVV10": {"on_each_member's_sign": {"agree": 7, "disagree": 0}, "on_each_pair's_order": {"agree": 21, "disagree": 0}, "mean_difference": -14.1, "mean_absolute_difference_as_percent_of_the_mean_size": 5.6, "mean_absolute_difference_in_changes_between_members_as_percent_of_their_mean_size": 4.4}, "LDA against r²SCAN+rVV10": {"on_each_member's_sign": {"agree": 7, "disagree": 0}, "on_each_pair's_order": {"agree": 21, "disagree": 0}, "mean_difference": -1.57, "mean_absolute_difference_as_percent_of_the_mean_size": 1.5, "mean_absolute_difference_in_changes_between_members_as_percent_of_their_mean_size": 5.0}}}]}